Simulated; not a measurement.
{"formula": "SrMg2O3", "space_group": "Immm", "property": "electronic permittivity and Born charges", "method": {"name": "HSE06 perturbation theory, with the ions held, on the structure from r²SCAN", "program": "dft", "known_error": "In our tests of HSE06 on 19 crystals without moments, the electronic permittivity was typically 2% from the measured one, and at worst 35% too low."}, "notes": ["The indices and the reflectance, at normal incidence, hold well below the gap and above the vibrations, and the polarisability is by Clausius and Mossotti's relation. A single permittivity is a mean over directions, and the single index and the reflectance follow from the mean electronic permittivity. The principal indices are listed lowest first, and the birefringence is their spread.", "Tensors have x along a and y in the plane of a and b, and a Born tensor is that of the atom at its site's listed position, with a row for each direction of the field. An element's sites are numbered in the structure's order.", "The structure's stability wasn't tested in HSE06.", "The remaining notes are on the crystal's structure and ground state.", "The gap in r²SCAN is typically 20 to 30% too narrow, by our tests."], "structure": {"cell": {"a": 3.354, "b": 4.139, "c": 10.55}, "sites": [["Sr", "2a", 0, 0, 0], ["Mg", "4i", 0, 0, 0.3104], ["O", "2c", 0.5, 0.5, 0], ["O", "4j", 0.5, 0, 0.2014]], "relaxed_in": "r²SCAN", "starting_structure": "a calculated one from the Open Quantum Materials Database"}, "values": {"electronic_permittivity": 3.18, "refractive_index": 1.78, "principal_refractive_indices": [1.765, 1.783, 1.799], "birefringence": 0.034, "reflectance_below_the_gap": 0.079, "electronic_polarisability_Å3_per_formula_unit": 7.35, "electronic_permittivity_tensor": [[3.24, 0, 0], [0, 3.11, 0], [0, 0, 3.18]], "born_charges_e": [{"site": "Sr", "mean": 2.52, "tensor": [[2.67, 0, 0], [0, 2.43, 0], [0, 0, 2.46]]}, {"site": "Mg", "mean": 1.86, "tensor": [[1.75, 0, 0], [0, 2.01, 0], [0, 0, 1.81]]}, {"site": "O1", "mean": -2.18, "tensor": [[-2.08, 0, 0], [0, -2.33, 0], [0, 0, -2.13]]}, {"site": "O2", "mean": -2.03, "tensor": [[-2.05, 0, 0], [0, -2.06, 0], [0, 0, -1.98]]}]}, "ground_state": {"method": "r²SCAN", "program": "dft", "energy_above_hull_meV_per_atom": 70, "magnetic_order": "none"}, "notes_on_the_results": {"notes": ["The remaining notes are on the crystal's structure and ground state.", "The crystal's relaxation began in space group Pmmn with 12 atoms in the primitive cell, and ended within 0.03 Å of the higher symmetry of space group Immm."]}, "run_times": {"this_property": ["HSE06 single point (6 atoms, 36 k-points): 5 s on 16 vCPUs (AMD EPYC).", "HSE06 DFPT permittivity and Born charges with their ground state (6 atoms, 36 k-points): 4.1 min on 16 vCPUs (Intel Xeon).", "HSE06 DFPT permittivity and Born charges with their ground state (6 atoms, 144 k-points, 192-point k-mesh for the field's response in a reduced basis, 384-point k-mesh for the sum of the electric susceptibility, 4×4×4 k-mesh for the exact exchange in that response): 9.0 min on 32 vCPUs (AMD EPYC).", "Together these used 5.9 vCPU-hours."]}}